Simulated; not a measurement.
{"formula": "AgSn2Sb3", "space_group": "Cc", "property": "surface energy and work function", "of": {"face": "(1 1 -1)", "terminations": ["half a plane of AgSn, with 2 Sb at 0.45 Å beneath it as cut", "half a plane of AgSn, with Sb at 1.32 Å and Sb at 1.45 Å beneath it as cut"]}, "method": {"name": "r²SCAN+rVV10 on a slab", "program": "dft", "known_error": "In our r²SCAN tests, work functions were 0.2 eV too low on average and up to 0.7 (37 faces of 16 crystals), and five elements' mean surface energies within 21% of measurement; compounds' are untested."}, "notes": ["The surface stress is rough: in our test on one face of a metal, it went from 0.8 to 1.9 N/m with the mesh and the thickness.", "The cut leaves half of one plane on each side, and a face that ends in a whole plane can have very different values.", "The cut breaks 4.3 Ag–Sb (2.68 to 2.73 Å) and 4.3 Sn–Sb (2.80 to 2.86 Å) bonds per nm², for the two new faces together.", "The slab's two sides differ, so its energy and stress are their means, and any pair of numbers is in the order of the terminations.", "The slab is bare and stoichiometric. A learned potential (PET-OMat) chose its cut and starting positions, from which r²SCAN+rVV10 relaxed it, with its middle held. A reconstruction may have been missed, and no other thickness was tried.", "The values leave out spin–orbit coupling."], "caution": "Some of these results are doubtful; see the notes after them.", "structure": {"cell": {"a": 7.872, "b": 13.724, "c": 7.896, "beta": 109.16}, "sites": [["Ag", "4a", 0, 0.0844, 0], ["Sn", "4a", 0.0063, 0.2501, 0.5143], ["Sn", "4a", 0.0258, 0.4186, 0.0154], ["Sb", "4a", 0.3671, 0.0812, 0.1329], ["Sb", "4a", 0.3913, 0.2535, 0.6302], ["Sb", "4a", 0.4017, 0.423, 0.1416]], "relaxed_in": "r²SCAN+rVV10", "starting_structure": "a calculated one from the Alexandria database", "slab": {"atoms": 48, "thickness_A": 11.6, "surface_cell": {"a": 9.14, "b": 15.82, "gamma": 106.7}}}, "values": {"mean_surface_energy_J_per_m2": 0.59, "work_function_eV": [4.67, 4.54], "mean_tensile_surface_stress_averaged_over_directions_N_per_m": 1.4, "outer_atoms_move_out_from_slab_middle_A": [{"Sn": -0.45, "Ag": -0.81}, {"Sn": -0.97, "Ag": -1.09}]}, "ground_state": {"method": "r²SCAN+rVV10", "program": "dft", "energy_above_hull_meV_per_atom": 73, "magnetic_order": "none"}, "notes_on_the_results": {"notes": ["Relaxing forms new Ag–Sn bonds of 2.84 Å.", "It moves Sn atoms by up to 1.7 Å, so the values are of a face that has rearranged, and may no longer end as it was cut.", "Another cut of this face gives 0.54 J/m², as the mean of its two sides."]}, "run_times": {"this_property": ["The learned potential PET-OMat, first guess at the structure, which DFT may not use (12 atoms): 8 s on 4 vCPUs (Intel Xeon).", "The learned potential PET-OMat, screening and relaxations of candidate slabs, 4 runs (at most 112 atoms): from 45 s (1 face) to 6.9 min (14 faces) on 16 vCPUs (AMD EPYC), summing to 10 min.", "r²SCAN+rVV10 relaxation in a fixed cell, 5 runs (cell with vacuum): from 57 s (24 atoms, 25 k-points, 6 steps) to 3.4 min (48 atoms, 12 k-points, 8 steps) on 16 vCPUs (AMD EPYC), summing to 10 min.", "r²SCAN+rVV10 single point, 9 runs: from 38 s (12 atoms, 441 k-points) to 3.4 min (48 atoms, 24 k-points, cell with vacuum) on 16 vCPUs, summing to 13 min.", "r²SCAN+rVV10 single point with band energies (24 atoms, 42 k-points, bands at 17 k-points, cell with vacuum): 4.8 min on 16 vCPUs (Intel Xeon).", "Together these used 10 vCPU-hours.", "These runs were for 5 cuts of its faces together."]}}